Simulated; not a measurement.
{"formula": "NiGeTeO6", "space_group": "P-31c", "property": "orbital make-up of the electronic states", "method": {"name": "r²SCAN+U (U = 2.4 eV on Ni), with Löwdin's projections of the states", "program": "our DFT code", "known_error": "In our tests on eleven compounds of Cr to Ni, VASP's U, which acts on other orbitals than our DFT code's, gave the d states 1 to 9 points more of the valence edge, in one made the lowest empty state another band's, and moved the d states' centre up by up to 0.4 eV and the anion's p down by up to 0.6 in the five where those were compared, while another choice of orbitals often changes a share by 10 to 60% of itself."}, "notes": ["Our DFT code projects the states on free atoms' orbitals, made orthogonal by Löwdin's method, and our own script averages over energy, so counts and shares are approximate.", "A shell's centre is the mean energy of the middle 80% of its filled states, over all its element's atoms, and its marks are the means around their 10% and 90% points. Its count includes its share of the bonds, so a formally empty shell has one too.", "What a shell has below the lowest energy that is counted, as in the 2s bands of N, O and F, is left out, so its count can be short.", "Energies are from the valence-band top, and states are counted down to −12 eV, or −17 for Ge 4s and Te 5s. A shell may have gaps between its marks, so its centre is a mean and needn't be a level. Weight in a distant band can pull a mark far out, and the centre too.", "The U lowers the filled states of the shell that it acts on and raises the empty ones, so these figures depend on its size.", "The shares of the highest filled and the lowest empty state are means over any states that are degenerate with them. Those within 0.3 eV can differ, since a flatter band nearby can outweigh that state.", "These states are calculated without spin–orbit coupling, which would split Te 5p.", "The remaining notes are on the crystal's structure and ground state.", "In our tests on oxides of divalent Mn or Ni, the gap in r²SCAN with a U was mostly too narrow, by up to 1.8 eV.", "r²SCAN+U can choose the wrong magnetic order, or give one to a crystal that really has none."], "caution": "Some of these results are doubtful; see the notes after them.", "values": {"filled_shells": {"Ni 3d": {"electrons_per_atom": 8.2, "centre_eV": -2.44, "lower_mark_eV": -4.7, "upper_mark_eV": -0.9}, "Ge 4s": {"electrons_per_atom": 0.6, "centre_eV": -7.8, "lower_mark_eV": -10.1, "upper_mark_eV": -6.2}, "Ge 4p": {"electrons_per_atom": 0.9, "centre_eV": -4.77, "lower_mark_eV": -6.4, "upper_mark_eV": -2.6}, "Te 5s": {"electrons_per_atom": 0.7, "centre_eV": -9.8, "lower_mark_eV": -10.4, "upper_mark_eV": -7.6}, "Te 5p": {"electrons_per_atom": 1.2, "centre_eV": -5.54, "lower_mark_eV": -6.5, "upper_mark_eV": -3.1}, "O 2p": {"electrons_per_atom": 5.0, "centre_eV": -2.83, "lower_mark_eV": -6.5, "upper_mark_eV": -0.6}}, "shares_within_0.3_eV_of_the_valence_band_top_percent": {"O 2p": 88, "Ni 3d": 11, "the rest": 1}, "shares_within_0.3_eV_of_the_conduction_band_bottom_percent": {"O 2p": 25, "Te 5s": 23, "Ge 4s": 11, "the rest": 41}, "shares_of_the_highest_filled_state_percent": {"O 2p": 86, "Ni 3d": 13, "the rest": 1}, "shares_of_the_lowest_empty_state_percent": {"Te 5s": 23, "O 2p": 21, "Ge 4s": 11, "the rest": 45}}, "structure": {"cell": {"a": 4.97, "c": 8.908}, "sites": [["Ni", "2b", 0, 0, 0], ["Ge", "2c", "1/3", "2/3", 0.25], ["Te", "2d", "2/3", "1/3", 0.25], ["O", "12i", 0.005, 0.3579, 0.1335]], "relaxed_in": "r²SCAN+U (U = 2.4 eV on Ni)", "starting_structure": "a calculated one from the Alexandria database"}, "ground_state": {"method": "r²SCAN+U", "program": "our DFT code", "energy_above_hull_meV_per_atom": 18, "magnetic_order": "antiferromagnetic"}, "notes_on_the_results": {"notes": ["The rest of the states lies in shells that aren't named, such as most elements' outer s, or in no orbital, as between the atoms. At the conduction-band bottom it is so large that the named shells are a poor description. Most metals' empty p shells aren't projected on, so their neighbours' counts and shares take in part of that weight."]}, "run_times": {"this_property": ["Our DFT code, r²SCAN+U single point with density of states (18 atoms, 108 k-points, 1,183-point k-mesh for the density of states, spin-polarised): 47 s on 16 vCPUs (AMD EPYC)."]}}